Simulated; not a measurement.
{"formula": "BaSi2O5", "space_group": "Pnma", "property": "point defect", "of": {"defect": "interstitial H"}, "method": {"name": "HSE06 supercell at one k-point, with the atoms held where r²SCAN left them after a search in PBEsol, and corrected for its size", "program": "VASP 6.6.1, with our DFT code for the band gap and the permittivities, and pydefect 0.10.1 for the correction", "known_error": "Hydrogen's levels were 0.09 eV from measured ones on average in eight semiconductors, though in wide gaps it came out deep where a shallow state is also seen."}, "notes": ["Charges from +1 to −1 were calculated, in a supercell of 128 atoms whose images lie 12.0 Å apart. There, at one mean-value k-point, away from Γ, VASP relaxed eleven defect structures with PBEsol, and then, with r²SCAN, the best at each charge that the defect held. A relaxation stops, often at its first step in the second functional, once it is predicted to gain under 4 meV more in the first or 8 meV in the second, and that gain is counted. One that runs out of steps may have up to 50 meV left. The size correction (after Kumagai and Oba) uses a static permittivity of 6.4 to 8.4 by axis.", "Only its likeliest places were calculated, so a lower one may have been missed. Only the nearest neighbours are listed, so longer bonds may be left out.", "The remaining notes are on the crystal's structure and ground state.", "The gap in r²SCAN is typically 20 to 30% too narrow, by our tests."], "caution": "Some of these results are doubtful; see the notes after them.", "structure": {"cell": {"a": 13.56, "b": 7.699, "c": 4.632}, "sites": [["Ba", "4c", 0.0437, 0.25, 0.2155], ["Si", "8d", 0.1834, 0.5481, 0.6378], ["O", "4c", 0.3383, 0.25, 0.0446], ["O", "8d", 0.0865, 0.0374, 0.7618], ["O", "8d", 0.219, 0.0541, 0.3458]], "relaxed_in": "r²SCAN", "starting_structure": "a measured one from the Crystallography Open Database"}, "values": {"host_band_gap_eV": 6.6, "stable_charges": [1, -1], "transition_levels": [{"charges": "+1/-1", "above_valence_band_eV": 4.49, "below_conduction_band_eV": 2.12}]}, "ground_state": {"method": "r²SCAN", "program": "our DFT code", "energy_above_hull_meV_per_atom": 0, "magnetic_order": "none"}, "notes_on_the_results": {"notes": ["VASP then ran HSE06 on three of the defect's structures and on the perfect cell, with the atoms held. Those are the states that were stable in r²SCAN or might become so, and the hybrid hasn't tested any other charge. The valence-band top is the perfect cell's highest level, moved by r²SCAN's step from its k-point to the true top, and the gap of 6.6 eV is HSE06's by our DFT code.", "As the Fermi level rises through the gap, the defect's charge goes from +1 to −1. (+1/−1) lies 4.49 eV above the valence-band top and 2.12 eV below the conduction-band bottom. It takes more than one electron at once (negative U), and there the charge 0 lies 1.09 eV higher.", "Counting from the valence-band top, the study from r²SCAN's energies, in the same gap, has (+1/−1) at 4.40 eV.", "At a charge of +1, it has 1 O at 1.08 Å. At a charge of −1, it has 1 Si at 1.61 Å.", "HSE06 often makes so wide a gap too narrow, by a few tenths of an eV or, in the widest, by over 2 eV, so levels may lie further from one edge or both than is given, and one just inside the true gap may be missed."]}, "run_times": {"this_property": ["Our DFT code, r²SCAN single point (32 atoms, 24 k-points): 16 s on 4 vCPUs (AMD EPYC).", "Our DFT code, HSE06 single point with band energies (32 atoms, 18 k-points, bands at 1 k-point): 2.4 min on 16 vCPUs (AMD EPYC).", "Our DFT code, r²SCAN single point with band energies (32 atoms, 48 k-points, bands at 4 k-points): 11 s on 16 vCPUs (AMD EPYC).", "Our DFT code, r²SCAN DFPT Γ-point phonons, permittivity and Born charges with their ground state (32 atoms, 24 k-points, further k-points of its own for the field's response): 73 s on 16 vCPUs (AMD EPYC).", "pydefect, finite-size charge corrections, 14 runs: 2 to 5 s each on 4 vCPUs, summing to 50 s.", "Its runs, timed or not, include those on the perfect crystal, and the semilocal search for the defect's structures."]}}